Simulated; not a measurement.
{"formula": "Ti3CrGa2C2", "space_group": "P3m1", "property": "electric field gradients and quadrupole couplings", "method": {"name": "r²SCAN", "program": "dft", "known_error": "In our tests on 74 crystals, none a known magnet or with a U, 83 quadrupole couplings lay typically 10% from the measured ones, but small ones can be far off, and in four salts with nearly degenerate d orbitals Fe's Mössbauer splittings were mostly 1.6 to 3 times too large."}, "notes": ["The gradients are for atoms at rest. Vzz is the tensor's principal value of largest size. A coupling is the size of eQVzz/h, for the isotope's tabulated quadrupole moment Q (Stone, IAEA, INDC(NDS)-0833, 2021). A site's number counts its element's sites in the structure's order.", "The gradients are those of the magnetic state, whose order, uneven filling of the orbitals or slight distortion can give a site a gradient or an asymmetry that the structure's symmetry forbids. Where it makes a site's atoms differ, the largest is given. An NQR line leaves out the hyperfine field of that order, which would split it.", "The remaining notes are on the crystal's structure and ground state.", "r²SCAN puts the magnetic metals Cr, Fe and Co too low in energy beside many of their compounds, so one that has been made can seem unstable, most of all where that element is among its competing phases.", "r²SCAN can give a metal moments that are too large, or that the real one lacks, and can choose the wrong order."], "caution": "Some of these results are doubtful; see the notes after them.", "values": {"sites": {"Ti1": {"Vzz_1e21_V_per_m2": 2.16, "asymmetry": 0.07, "isotope": "49Ti", "quadrupole_coupling_size_MHz": 12.9, "highest_NQR_line_MHz": 2.77}, "Ti2": {"Vzz_1e21_V_per_m2": 2.23, "asymmetry": 0.03, "isotope": "49Ti", "quadrupole_coupling_size_MHz": 13.3, "highest_NQR_line_MHz": 2.85}, "Ti3": {"Vzz_1e21_V_per_m2": 2.43, "asymmetry": 0.0, "isotope": "49Ti", "quadrupole_coupling_size_MHz": 14.5, "highest_NQR_line_MHz": 3.12}, "Cr": {"Vzz_1e21_V_per_m2": 1.1, "asymmetry": 0.98, "isotope": "53Cr", "quadrupole_coupling_size_MHz": 3.99, "highest_NQR_line_MHz": 2.3}, "Ga1": {"Vzz_1e21_V_per_m2": -14.3, "asymmetry": 0.14, "Vzz_axis": "along c", "isotope": "69Ga", "quadrupole_coupling_size_MHz": 59.2, "highest_NQR_line_MHz": 29.7}, "Ga2": {"Vzz_1e21_V_per_m2": -15.0, "asymmetry": 0.01, "Vzz_axis": "along c", "isotope": "69Ga", "quadrupole_coupling_size_MHz": 62.1, "highest_NQR_line_MHz": 31.1}, "C1": {"Vzz_1e21_V_per_m2": 0.26, "asymmetry": 0.07}, "C2": {"Vzz_1e21_V_per_m2": 0.23, "asymmetry": 0.71}}}, "structure": {"cell": {"a": 3.033, "c": 13.107}, "sites": [["Ti", "1a", 0, 0, 0], ["Ti", "1a", 0, 0, 0.3347], ["Ti", "1b", "1/3", "2/3", 0.5107], ["Cr", "1b", "1/3", "2/3", 0.8339], ["Ga", "1a", 0, 0, 0.6774], ["Ga", "1b", "1/3", "2/3", 0.1674], ["C", "1c", "2/3", "1/3", 0.4222], ["C", "1c", "2/3", "1/3", 0.9119]], "relaxed_in": "r²SCAN", "starting_structure": "a calculated one, made by putting other elements into a structure from the Materials Project or the Crystallography Open Database and relaxing it with the learned potential PET-OMat"}, "ground_state": {"method": "r²SCAN", "program": "dft", "energy_above_hull_meV_per_atom": 65, "magnetic_order": "antiferromagnetic"}, "notes_on_the_results": {"notes": ["By Löwdin's projections, Ga1's p orbital along the axis of Vzz holds 1.03 electrons, and the two across it 0.65 each on average; Ga2's p orbital along the axis of Vzz holds 1.07 electrons, and the two across it 0.66 each on average. These counts move charge from anions to cations, so they compare only between sites with like neighbours, and to about 0.03 electron. In our tests such counts followed large changes of a gradient, but not always those of about 10%.", "At Ti1, Ti2, Ti3, Cr, C1 and C2, a coarser mesh of k-points may change the gradient by up to a quarter, or by 0.04 × 10²¹ V/m² where it is small.", "Where the asymmetry is near 1, Vzz's sign and axis say little.", "The remaining notes are on the crystal's structure and ground state.", "A non-collinear magnetic order, of which none was calculated, is likely to be lower.", "In its magnetic order, a distortion shifts atoms by up to 0.01 Å, which is averaged out in the structure that is given."]}, "run_times": {"this_property": ["r²SCAN single point with electric field gradients, 2 runs (32 atoms, spin-polarised): 3.2 min (120 k-points) and 3.7 min (252 k-points) on 16 vCPUs (AMD EPYC).", "r²SCAN single point (32 atoms, 256 k-points, spin-polarised): 9.9 min on 16 vCPUs (AMD EPYC).", "Together these used 4.5 vCPU-hours."]}}